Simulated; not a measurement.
{"formula": "CsNaHg2Br6", "space_group": "R-3", "property": "spin–orbit splittings at the band edges", "method": {"name": "r²SCAN with spin–orbit coupling", "program": "dft", "known_error": "In our tests on 11 semiconductors with no atom heavier than tellurium, r²SCAN's split-off energies were typically 5% under the measured ones (in Carrier and Wei, arXiv:cond-mat/0403409), while its gaps are usually too narrow, and its spin splittings have had only one test against measurement (Sakano et al., arXiv:1205.3005)."}, "notes": ["The bands, and so the gap, were made self-consistent with spin–orbit coupling, with no atom moved.", "The crystal has an inversion, which with time reversal keeps every level twofold, so no band's spins are split.", "Coordinates of k are in the reciprocal axes of the conventional cell.", "The remaining notes are on the crystal's structure and ground state.", "The gap of a halide in r²SCAN+rVV10 is typically 25 to 35% too narrow, by our tests.", "With spin–orbit coupling a gap in r²SCAN+rVV10 is usually too narrow, so it needn't be nearer the real one than the gap without."], "caution": "The crystal's structure or ground state is in some doubt; see the notes after the results.", "values": {"r²SCAN_gap_without_the_coupling_eV": 2.64, "r²SCAN_gap_with_the_coupling_eV": 2.52, "valence_top_at": "zone-boundary point k = (0, 0, 1.5)", "conduction_bottom_at": "Γ", "valence_spin_splitting_meV": 0, "valence_spin_splitting_coefficient_α_eV_Å": 0, "conduction_spin_splitting_meV": 0, "conduction_spin_splitting_coefficient_α_eV_Å": 0}, "structure": {"cell": {"a": 7.084, "c": 26.077}, "sites": [["Cs", "3a", 0, 0, 0], ["Na", "3b", 0, 0, 0.5], ["Hg", "6c", 0, 0, 0.1668], ["Br", "18f", 0.0015, 0.3442, 0.4384]], "relaxed_in": "r²SCAN+rVV10", "starting_structure": "a calculated one from the Alexandria database"}, "ground_state": {"method": "r²SCAN+rVV10", "program": "dft", "energy_above_hull_meV_per_atom": 49, "magnetic_order": "none"}, "notes_on_the_results": {"notes": ["Without the coupling, neither edge is a threefold level that lies clear of the other bands, so no split-off energy is given.", "The remaining notes are on the crystal's structure and ground state.", "The crystal's relaxation moved far from the starting structure."]}, "run_times": {"this_property": ["r²SCAN single point, 2 runs (10 atoms): 7 s (25 k-points) and 16 s (128 k-points) on 4 vCPUs (Intel Xeon).", "r²SCAN single point with band energies, 2 runs (10 atoms, 25 k-points): 8 s (bands at 6 k-points) and 23 s (bands at 50 k-points) on 4 vCPUs (Intel Xeon).", "r²SCAN+SOC single point with band energies (10 atoms, 25 k-points, with a search for the band edges over many further k-points): 11 s on 16 vCPUs (Intel Xeon).", "Together these used 6.5 vCPU-minutes."]}}